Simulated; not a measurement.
{"film": "amorphous SiOCN with 11% H", "guest": "Cs", "charge": "+1", "method": "Plane-wave PAW DFT in our DFT code, at Γ, in fixed periodic cells with one added atom of the guest. Many starts were proposed by a learned potential, and r²SCAN found every structure here, with a cutoff of 330 eV, coarse grids and a held total spin. Energies are single points at those structures, with a free spin and the program's search for lower electronic states, in r²SCAN, r²SCAN+rVV10 and PBEsol at 570 eV, and in HSE06 and DD-PBE0 at 510 eV. (The cutoffs are smooth, and the program's warnings quote their upper ends, 10% higher.) Another method may prefer another site, spin or path than r²SCAN's. DD-PBE0 is PBE0 with 1/ε∞ of exact exchange, here 0.36. A full shell with a wide gap was tested for a magnetic state only in r²SCAN. There is no spin–orbit coupling, and no thermal or zero-point term. A cell's highest filled and lowest empty Kohn–Sham levels are given where they lie at the guest, shifted for its images, which can put them outside the gap.", "cells": "The film is modelled by 5 periodic cells, with no surface, which were chosen from 12 for a low energy and a wide gap. Each was built from chosen groups, with no dangling bond, by Wooten, Winer and Weaire's bond switching on our own rough springs, at a chosen 2.25 g/cm³, so its chemistry is assumed, and a deposited film has more defects. The learned potential PET-MAD-S 1.6 then relaxed each, with or without a brief anneal, and kept whichever of 40 or more local disturbances lowered it, and r²SCAN+rVV10 relaxed it to zero stress. This record uses 3 of them.", "check_against_measurements": "This film and charge haven't been checked. In the method's main check, which it missed, singly charged ions' barriers in SiO₂ and As₂Se₃ were about a quarter too low. Six looser comparisons were from 56% too low to 31% too high, and four disputed or doubtful measurements were missed by factors of 2 to 9.", "known_errors": "Cells' barriers scatter by a median 21% of their mean. A missed chain leaves a barrier too high, and a missed site too low. Searched twice as hard from another seed, 11 barriers under 2.8 eV moved by a mean of 7% (37% at worst). Higher ones are usually too high: 11 moved by a mean of 12% (39% at worst), mostly downwards. The RPA, at r²SCAN's structures, differed from 113 full shells' barriers by a mean of 4%, and VASP's r²SCAN from 14 barriers by 1%. In cells four times as large, 9 barriers at charge +1 moved by a mean of 1.4%, and 3 other saddles weren't found again. Real films have rarer and deeper traps, and other defects, than a few small cells do.", "film_alone": {"atoms_in_a_cell": {"Si": 40, "O": 40, "N": 18, "C": 10, "H": 14}, "density_g_per_cm3": 2.35, "r²SCAN_permittivity_at_Γ_as_a_median_of_three_cells": {"static": 4.79, "optical": 2.75}, "gap_at_Γ_eV": {"r²SCAN": 4.75, "r²SCAN+rVV10": 4.66, "PBEsol": 4.15, "HSE06": 5.63, "DD-PBE0": 7.36}}, "definitions": "A cell's barrier is the highest top on the lowest chain of hops found that takes the guest from its lowest site to a site at least 10 Å away, and counts from the lowest site. The search, in r²SCAN, pulled the guest from the low sites in many directions, ran elastic bands between some of them, converged the saddles that mattered, and relaxed to both sides of each. The other methods were run only at the first site and r²SCAN's one or two highest tops, so they can miss their own highest. It's that atom's own barrier, with no field and no other defect. The charge is the whole cell's, and the barrier has no correction for its images. The film's strain energy is that of its atoms as they stand, with the guest taken away, over the untouched film. Its lasting change compares the last site with the first, each emptied and relaxed. Two of the film's atoms count as bonded up to 0.33 Å over their covalent radii's sum, unless both are Si, Ge, B or P and they share two or more N, O or C neighbours. A bond is listed as broken or made only if their distance also changes by over 0.5 Å, and a metal's contacts with metals, Si or Ge aren't listed.", "this_charge's_mean_energy_over_the_stablest_at_mid-gap_eV": {"r²SCAN": 0.0, "HSE06": 0.0}, "mean_barrier_eV": {"r²SCAN": 2.29, "r²SCAN+rVV10": 2.27, "PBEsol": 2.02, "HSE06": 2.25, "DD-PBE0": 2.18}, "methods_spread_percent_of_r²SCAN's": 12, "methods_agree_on_the_cells'_order": true, "rates": {"about": "log₁₀ of the rate a second of such a move, from each method's mean barrier, with an assumed prefactor of 10¹³ a second, no field, and the film and the charge unchanged. An error of 0.2 eV is 1.5 powers of ten at 400 °C.", "100 °C": {"r²SCAN": -17.9, "r²SCAN+rVV10": -17.7, "PBEsol": -14.3, "HSE06": -17.4, "DD-PBE0": -16.4, "r²SCAN's_slowest_and_fastest_cells": [-27.3, -6.2]}, "400 °C": {"r²SCAN": -4.1, "r²SCAN+rVV10": -4.0, "PBEsol": -2.1, "HSE06": -3.8, "DD-PBE0": -3.3, "r²SCAN's_slowest_and_fastest_cells": [-9.4, 2.3]}}, "by_cell": {"cell 1": {"search": "208 pulls and 3 bands met 12 sites and 3 converged saddles, in 4,155 force calls, of which the last 3,513 gained little or nothing.", "barrier_eV": {"r²SCAN": 1.42, "r²SCAN+rVV10": 1.43, "PBEsol": 1.22, "HSE06": 1.36, "DD-PBE0": 1.3}, "r²SCAN": {"lowest_site": {"film's_bonds_changed": "none", "neighbours_Å": "O 3.10, H 3.16, O 3.17, O 3.21, O 3.24, H 3.29, O 3.41, O 3.50, O 3.56, N 3.72", "guest's_Bader_charge_e": 0.93, "cell's_moment_μB": 0, "film's_strain_energy_eV": 0.21, "atoms_within_3.6_Å_of_the_guest_xyz": "O 1.54 2.43 -1.16; H -2.95 0.91 -0.66; O -0.91 -2.77 1.25; O 3.14 0.59 -0.25; O -1.80 -2.46 -1.08; H -0.70 3.10 0.85; O -2.36 -0.44 -2.43; O 2.82 -2.04 0.37; O -0.11 -1.36 -3.28"}, "highest_top": {"distance_from_the_lowest_site_Å": 6.6, "film's_bonds_changed_since_then": "none", "neighbours_Å": "H 2.51, O 2.69, O 2.87, O 2.94, O 3.10, N 3.11", "guest's_Bader_charge_e": 0.89, "cell's_moment_μB": 0, "film's_strain_energy_eV": 0.52, "atoms_within_3.6_Å_of_the_guest_xyz": "H -1.67 -1.04 -1.57; O 0.93 -1.19 2.23; O 1.46 2.04 -1.40; H -0.28 -2.00 -2.12; O -1.06 2.56 -0.96; C -1.34 -2.04 -1.83; O -0.40 -2.96 0.85; N 0.94 2.79 1.01; Si 0.47 3.10 -0.62; Si -1.58 -3.10 -0.27; Si 0.24 -2.71 2.34"}, "hops": [{"top_eV": 0.74, "neighbours_at_the_top_Å": "H 2.62, O 2.81, O 2.98, N 3.13, O 3.30", "next_site_eV": 0.3, "neighbours_there_Å": "H 2.89, O 2.95, O 3.15, O 3.19, H 3.26, O 3.47, N 3.61", "guest_moves_Å": 4.2, "film's_largest_move_Å": 0.3}, {"top_eV": 1.42, "neighbours_at_the_top_Å": "H 2.51, O 2.69, O 2.87, O 2.94, O 3.10, N 3.11", "next_site_eV": 0.22, "neighbours_there_Å": "H 2.71, O 2.98, O 3.03, O 3.07, O 3.10, O 3.16", "guest_moves_Å": 6.5, "film's_largest_move_Å": 0.3, "lesser_sites_passed": 2}], "film's_bonds_changed_at_the_end": "none", "lasting_change_in_the_film_eV": 0.0}}, "cell 2": {"search": "148 pulls and 4 bands met 14 sites and 6 converged saddles, in 5,140 force calls, of which the last 3,776 gained little or nothing.", "barrier_eV": {"r²SCAN": 2.47, "r²SCAN+rVV10": 2.44, "PBEsol": 2.25, "HSE06": 2.45, "DD-PBE0": 2.38}, "r²SCAN": {"lowest_site": {"film's_bonds_changed": "none", "neighbours_Å": "O 2.89, O 3.04, O 3.17, O 3.28, O 3.28, N 3.31", "guest's_Bader_charge_e": 0.91, "cell's_moment_μB": 0, "film's_strain_energy_eV": 0.18, "atoms_within_3.6_Å_of_the_guest_xyz": "O 2.73 -0.62 -0.73; O -2.99 0.44 0.36; O 0.42 2.86 -1.30; O -2.02 2.24 -1.29; O -1.80 1.76 2.10; N -0.79 -2.36 -2.17; H -1.80 -2.69 0.93; H -3.08 -1.70 0.16"}, "highest_top": {"distance_from_the_lowest_site_Å": 5.2, "film's_bonds_changed_since_then": "none", "neighbours_Å": "O 2.54, H 2.63, H 2.64, O 2.69, H 2.71, H 2.90, O 3.10, O 3.14", "guest's_Bader_charge_e": 0.87, "cell's_moment_μB": 0, "film's_strain_energy_eV": 0.92, "atoms_within_3.6_Å_of_the_guest_xyz": "O 0.71 1.25 -2.09; H 1.41 -0.97 2.00; H -2.12 1.29 0.90; O -1.01 -1.81 1.71; H 2.42 0.24 1.19; H -2.07 1.40 -1.47; H -2.95 -0.19 0.42; C -2.72 0.46 1.28; C 2.44 -0.69 1.77; O 1.95 -2.33 -0.65; Si -1.76 -0.57 2.50; O 2.91 0.22 -1.16; Si 2.00 0.36 -2.56; O -0.52 0.22 3.23; H 2.16 2.79 -0.11"}, "hops": [{"top_eV": 2.47, "neighbours_at_the_top_Å": "O 2.54, H 2.63, H 2.64, O 2.69, H 2.71, H 2.90, O 3.10, O 3.14", "next_site_eV": 0.86, "neighbours_there_Å": "H 2.68, H 2.76, H 2.80, O 2.86, O 2.98, H 3.03, O 3.03, H 3.12, N 3.21", "guest_moves_Å": 6.6, "film's_largest_move_Å": 0.8}, {"top_eV": 2.13, "neighbours_at_the_top_Å": "H 2.52, N 2.72, N 2.77, H 2.92, O 3.03, H 3.08, N 3.65", "next_site_eV": 0.17, "neighbours_there_Å": "O 2.97, H 3.12, N 3.20, H 3.28, O 3.50, O 3.66, O 3.70", "guest_moves_Å": 8.1, "film's_largest_move_Å": 0.9, "lesser_sites_passed": 1}], "film's_bonds_changed_at_the_end": "none", "lasting_change_in_the_film_eV": 0.0}}, "cell 3": {"search": "12 paths that a learned potential proposed, 188 pulls and 3 bands met 30 sites and 24 converged saddles, in 9,217 force calls, of which the last 4,764 gained little or nothing.", "barrier_eV": {"r²SCAN": 2.99, "r²SCAN+rVV10": 2.93, "PBEsol": 2.6, "HSE06": 2.95, "DD-PBE0": 2.87}, "r²SCAN": {"lowest_site": {"film's_bonds_changed": "none", "neighbours_Å": "O 3.13, O 3.26, O 3.32, O 3.40, O 3.56, O 3.59, O 3.68", "guest's_Bader_charge_e": 0.94, "cell's_moment_μB": 0, "film's_strain_energy_eV": 0.16, "atoms_within_3.6_Å_of_the_guest_xyz": "O -0.31 0.12 -3.11; O 2.71 -1.59 -0.85; O 3.24 0.52 0.50; O 1.68 -2.67 1.26; H -1.04 0.85 3.15; O -0.18 2.70 -2.31; O -3.55 0.42 0.29"}, "highest_top": {"distance_from_the_lowest_site_Å": 6.7, "film's_bonds_changed_since_then": "none", "neighbours_Å": "H 2.56, N 2.77, Si 3.07, O 3.13, O 3.20, O 3.27, O 3.56", "guest's_Bader_charge_e": 0.88, "cell's_moment_μB": 0, "film's_strain_energy_eV": 1.88, "atoms_within_3.6_Å_of_the_guest_xyz": "H 0.72 0.75 -2.34; N -2.44 -0.68 1.13; H -2.86 -0.04 0.46; C 1.69 0.26 -2.44; Si 2.88 0.43 -0.95; O -0.65 0.91 2.93; O 2.39 1.98 -0.75; Si -2.00 0.08 2.57; O -1.86 -2.64 -0.50; N 3.22 0.17 0.83; H 0.67 -0.89 3.27; O 2.40 -2.34 1.18"}, "hops": [{"top_eV": 2.99, "neighbours_at_the_top_Å": "H 2.56, N 2.77, Si 3.07, O 3.13, O 3.20, O 3.27, O 3.56", "next_site_eV": 0.81, "neighbours_there_Å": "H 2.67, H 2.68, N 2.90, O 2.94, H 3.12, O 3.15, O 3.19, O 3.38, O 3.52", "guest_moves_Å": 8.8, "film's_largest_move_Å": 1.5, "lesser_sites_passed": 3}, {"top_eV": 1.21, "neighbours_at_the_top_Å": "H 2.72, O 2.73, O 2.85, H 2.91, O 3.02, N 3.23, O 3.65", "next_site_eV": 0.07, "neighbours_there_Å": "O 3.12, O 3.30, O 3.40, O 3.40, O 3.52, O 3.58, O 3.66", "guest_moves_Å": 6.5, "film's_largest_move_Å": 0.9}], "film's_bonds_changed_at_the_end": "none", "lasting_change_in_the_film_eV": 0.06}}}, "run_times": ["further relaxations at one charge, in r²SCAN at the searches' cutoff, in our DFT code, 3 runs (123 atoms): 54 to 58 s each on one H100.", "a stretch of the search for hops, in r²SCAN at the searches' cutoff, in our DFT code, 4 runs (123 atoms): 342 to 561 s each on one H100.", "single points in r²SCAN, with the search for lower states, in our DFT code, 7 runs (122 to 123 atoms): 49 to 279 s each on 8 vCPUs (AMD EPYC 9755).", "single points in r²SCAN, then r²SCAN+rVV10, then PBEsol, with the search for lower states, in our DFT code, 6 runs (123 atoms): 110 to 130 s each on 8 vCPUs (AMD EPYC 9755).", "single points in HSE06, then DD-PBE0, with the search for lower states, in our DFT code, 6 runs (123 atoms): 15 to 22 s each on one H100.", "relaxations of the film with the guest taken out, in r²SCAN at the searches' cutoff, in our DFT code, 3 runs (122 atoms): 157 to 179 s each on 4 vCPUs (AMD EPYC 9755).", "searches for saddles and their ends with a learned potential, and not DFT, 2 runs (123 atoms): 164 to 195 s each on one shared H100.", "saddles from proposed paths, in r²SCAN at the searches' cutoff, in our DFT code (123 atoms): 170 s on one H100."]}